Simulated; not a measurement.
{"formula": "Ti(SO4)2", "space_group": "R3", "property": "band gap under pressure", "method": {"name": "r²SCAN, from cells of slightly less and more volume with the shape and atoms relaxed, at 0 K", "program": "dft", "known_error": "In our tests of r²SCAN on nine mostly stiff crystals without moments, the gap's dE/d ln V was on average 1.0 eV from the measured one and its dE/dP 7 meV per GPa, though a soft crystal's error per GPa can be many times that."}, "notes": ["The remaining notes are on the crystal's structure and ground state.", "The gap in r²SCAN is typically 20 to 30% too narrow, by our tests."], "caution": "The crystal's structure or ground state is in some doubt; see the notes after the results.", "values": {"gap_slope_with_pressure_meV_per_GPa": 45.5, "gap_slope_with_log_volume_eV": -2.12, "least_direct_gap_slope_with_log_volume_eV": -2.27, "hydrostatic_bulk_modulus_GPa": 46.5}, "structure": {"cell": {"a": 8.34, "c": 22.113}, "sites": [["Ti", "3a", 0, 0, 0], ["Ti", "3a", 0, 0, 0.2105], ["Ti", "3a", 0, 0, 0.4967], ["S", "9b", 0.0109, 0.2835, 0.1045], ["S", "9b", 0.0491, 0.6706, 0.272], ["O", "9b", 0.0066, 0.1866, 0.4425], ["O", "9b", 0.0214, 0.8193, 0.5482], ["O", "9b", 0.052, 0.2055, 0.1595], ["O", "9b", 0.0753, 0.2178, 0.0513], ["O", "9b", 0.082, 0.5091, 0.4341], ["O", "9b", 0.1571, 0.7031, 0.9234], ["O", "9b", 0.1773, 0.7477, 0.3201], ["O", "9b", 0.1847, 0.7375, 0.6179]], "relaxed_in": "r²SCAN", "starting_structure": "a calculated one from the Materials Project"}, "ground_state": {"method": "r²SCAN", "program": "dft", "energy_above_hull_meV_per_atom": 13, "band_gap_eV": 2.77, "magnetic_order": "none"}, "notes_on_the_results": {"notes": ["With 2% less and more volume (steps of 0.02 in ln V), and the shape and atoms relaxed, the pressure changes by +0.94 and −0.92 GPa, which is a bulk modulus of 46.5 GPa. Each 1% of volume changes a by 0.41% and c by 0.17%.", "The r²SCAN gap changes by +40 meV when squeezed and by −45 meV when stretched, so dE/d ln V is −2.12 eV and dE/dP is 45.5 meV per GPa.", "The least direct gap changes by +42 meV when squeezed and by −49 meV when stretched, so its dE/d ln V is −2.27 eV and its dE/dP is 48.8 meV per GPa.", "The remaining notes are on the crystal's structure and ground state.", "The crystal lies 13 meV per atom above another structure of this formula, one from our own calculations in space group P-3."]}, "run_times": {"this_property": ["r²SCAN relaxation in a fixed cell, 7 runs (33 atoms, 98 k-points): from 21 s (2 steps) to 61 s (7 steps) on 16 vCPUs (AMD EPYC), summing to 4.1 min.", "r²SCAN single point with band energies, 3 runs (33 atoms, 25 k-points, bands at 34 k-points): 15 to 17 s each on 16 vCPUs (AMD EPYC), summing to 48 s.", "Together these used 79 vCPU-minutes."]}}